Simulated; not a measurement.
{"property": "binding energies and charge levels of a defect pair", "host": "bixbyite Sc₂O₃", "formula": "Sc2O3", "space_group": "Ia-3", "defect": "a vacancy of O next to a vacancy of O", "symbol": "v_O–v_O", "method": "The defects' values and the gaps are calculated by DFT, and not measured. The main ones are the hybrid HSE06's, with PBE0's and r²SCAN's beside them where those were obtained. The program is the DFT code, a plane-wave PAW code, at 420 eV, with one mean-value k-point in each supercell. In every functional the cell is held at r²SCAN's lattice, and the host's sites and the distances between them are r²SCAN's. At each charge r²SCAN relaxed many starts in the small cell (sites, bonds made or broken, spins and random moves), and the best of those in the main cell. HSE06 then relaxed the best few at the charges that might be stable, with further starts where a carrier might settle on one atom. PBE0, whose gap is wider, relaxed HSE06's lowest states again. Charged cells have Kumagai and Oba's correction (Phys. Rev. B 89, 195205), by our own code, with the static permittivity. Band edges are the perfect crystal's in the same functional, a hybrid's from a coarse mesh plus r²SCAN's change to a fine one, and they aren't shifted to the measured gap. A hybrid's band edges have the atoms where its own relaxed perfect supercell has them. As a check of the size, r²SCAN's lowest structures were relaxed again in the large cell. There is no spin–orbit coupling, dispersion term or vibrational energy. Each run's spin is collinear and fixed. Open shells with no net spin were tried only on dangling bonds in a covalent crystal, or where some moments had turned over by themselves. Holes on separate anions were mostly tried only with parallel spins, so their net spin is undecided.", "known_error": "Against 60 measured levels of pairs, most of them in Si and none a deep one in an oxide, this method's HSE06 missed by 0.09 eV on average and by at most 0.42, so close levels or spins may be in the wrong order, and 14 of the 60 came out metastable or at or beyond a band's edge. Against 18 measured binding energies HSE06 missed by 0.21 eV on average and by at most 0.74, nearly always binding too strongly. Other functionals' values weren't checked against measurements. Levels in wide-gap oxides and nitrides are probably less sure, since they move with the share of exact exchange. The large cell moved about 95% of r²SCAN's levels and bindings by 0.09 eV or less, though it tends to move a layered host's further. Searching 61 defects again, with three times the random moves, found a lower state in HSE06 for 5 of them, by 0.2 to 0.5 eV, and at 7 of 183 stable charges.", "definitions": "The two parts are nearest neighbours of their kinds of site, and an interstitial lies beside its partner or on an atom beside it. A binding energy is the separate parts' energy less the pair's, so it's positive where they attract. At a fixed charge the parts share it in the cheapest way that their counted states allow, which may leave a hole (h⁺) or an electron (e⁻) to the crystal. At a given Fermi level each has its own stable charge, and electrons come and go at that level. A neutral defect is the lowest of its neutral state and its charged ones with their carriers given to the crystal, at the band's edge or self-trapped. Each charge has the lowest sites, shape and spin that were found for it, so a level may join states on unlike sites. Levels are thermodynamic. Stable charges, structures and unlabelled values are HSE06's. A level at or just beyond an edge is of a localised state, and may lie inside the real gap, above all where HSE06's is too narrow. Another functional's values are for the same charges, from its own valence band, and may lie outside its own gap. They're left out where no such state was obtained in it, or its lowest isn't counted. A state isn't counted if a carrier has over 30% of its weight spread on the far half of the atoms, so shallow, hydrogen-like levels are missing, and such a donor or acceptor shows as charged across the gap. Nor is one in which the host breaks down at an extreme charge, by joining its anions with more holes than the parts bring or by further atoms leaving their sites, though most that have a milder charge's shape do count, as do most pairs with v_O at +2. Such states weren't searched in full. A state's energy is its cell's less the perfect cell's, with its electrons exchanged at the valence band's top and no reservoir for its atoms. Its nearest atoms are in Å from its middle. An atom's moment is the spin in its share of the cell, which can be a neighbour's dangling bond's. A small v is a vacancy.", "notes_with_values_in_HSE06_unless_they_name_another_method": ["Some of these results are doubtful; see the notes after them."], "band_gap_eV": {"HSE06": 5.71, "PBE0": 6.47, "r2SCAN": 4.44}, "binding_energies": {"at_fixed_charge": [{"reaction": "v_O(+2) + v_O(+2) → v_O–v_O(+4)", "binding_eV": {"HSE06": -0.8, "PBE0": -0.81, "r2SCAN": -0.77, "r2SCAN_in_the_large_cell": -0.75}}, {"reaction": "v_O(+1) + v_O(+2) → v_O–v_O(+3)", "binding_eV": {"HSE06": -0.37, "PBE0": -0.37, "r2SCAN": -0.35, "r2SCAN_in_the_large_cell": -0.34}}, {"reaction": "v_O(+1) + v_O(+1) → v_O–v_O(+2)", "binding_eV": {"HSE06": -0.09, "PBE0": -0.09, "r2SCAN": -0.16, "r2SCAN_in_the_large_cell": -0.12}}, {"reaction": "v_O(0) + v_O(+1) → v_O–v_O(+1)", "binding_eV": {"HSE06": 0.36, "PBE0": 0.36, "r2SCAN": 0.37, "r2SCAN_in_the_large_cell": 0.38}}, {"reaction": "v_O(0) + v_O(0) → v_O–v_O(0)", "binding_eV": {"HSE06": 0.17, "PBE0": 0.16, "r2SCAN": 0.2, "r2SCAN_in_the_large_cell": 0.21}}, {"reaction": "v_O(-1) + v_O(0) → v_O–v_O(-1)", "binding_eV": {"HSE06": 0.36, "PBE0": 0.36, "r2SCAN": 0.39, "r2SCAN_in_the_large_cell": 0.39}}], "by_fermi_level_in_HSE06": [{"fermi_level": "the host's own trapped hole's", "reaction": "v_O(+2) + v_O(+2) → v_O–v_O(+4)", "binding_eV": {"HSE06": -0.8}}, {"fermi_level": "mid-gap", "reaction": "v_O(+2) + v_O(+2) → v_O–v_O(+4)", "binding_eV": {"HSE06": -0.8}}, {"fermi_level": "the conduction band's bottom", "reaction": "v_O(-1) + v_O(-1) → v_O–v_O(-1) + e⁻", "binding_eV": {"HSE06": 0.11}}], "between_neutral_defects_in_HSE06": {"binding_eV": {"HSE06": 0.17}, "with_their_carriers_in_the_crystal": []}, "further_apart_in_r2SCAN": {"charge": 4, "about": "Some pairings beyond nearest neighbours, on the nearest pair's kinds of site, each relaxed once at its spin, with no search. A negative energy means that it's bound more strongly.", "pairings": [{"sites_apart_Å": 3.63, "energy_above_the_nearest_pair_eV": {"r2SCAN": 0.12}}, {"sites_apart_Å": 4.2, "energy_above_the_nearest_pair_eV": {"r2SCAN": 0.77}}, {"sites_apart_Å": 4.34, "energy_above_the_nearest_pair_eV": {"r2SCAN": 0.07}}, {"sites_apart_Å": 4.48, "energy_above_the_nearest_pair_eV": {"r2SCAN": -0.18}}, {"sites_apart_Å": 4.48, "energy_above_the_nearest_pair_eV": {"r2SCAN": -0.17}}, {"sites_apart_Å": 5.55, "energy_above_the_nearest_pair_eV": {"r2SCAN": -0.21}}, {"sites_apart_Å": 5.95, "energy_above_the_nearest_pair_eV": {"r2SCAN": -0.34}}]}}, "stable_charges_in_HSE06": [4, 3, 2, 1, 0, -1], "charge_transition_levels": [{"transition": "(+4/+3)", "above_valence_band_eV": {"HSE06": 3.0, "PBE0": 3.38, "r2SCAN": 2.23, "r2SCAN_in_the_large_cell": 2.28}, "below_conduction_band_in_HSE06_eV": 2.71}, {"transition": "(+3/+2)", "above_valence_band_eV": {"HSE06": 3.17, "PBE0": 3.54, "r2SCAN": 2.46, "r2SCAN_in_the_large_cell": 2.47}, "below_conduction_band_in_HSE06_eV": 2.55}, {"transition": "(+2/+1)", "above_valence_band_eV": {"HSE06": 3.77, "PBE0": 4.15, "r2SCAN": 2.95, "r2SCAN_in_the_large_cell": 2.99}, "below_conduction_band_in_HSE06_eV": 1.94}, {"transition": "(+1/0)", "above_valence_band_eV": {"HSE06": 4.41, "PBE0": 4.79, "r2SCAN": 3.65, "r2SCAN_in_the_large_cell": 3.66}, "below_conduction_band_in_HSE06_eV": 1.3}, {"transition": "(0/-1)", "above_valence_band_eV": {"HSE06": 5.26, "PBE0": 5.66, "r2SCAN": 4.35, "r2SCAN_in_the_large_cell": 4.34}, "below_conduction_band_in_HSE06_eV": 0.45}], "levels_at_or_just_beyond_an_edge_in_HSE06": [{"transition": "(-1/-2)", "above_valence_band_eV": {"HSE06": 5.71, "PBE0": 6.11, "r2SCAN": 4.85, "r2SCAN_in_the_large_cell": 4.83}, "below_conduction_band_in_HSE06_eV": 0.0, "below_conduction_band_in_PBE0_eV": 0.36}], "parts_alone": {"v_O": {"stable_charges_in_HSE06": [2, 1, 0, -1], "charge_transition_levels": [{"transition": "(+2/+1)", "above_valence_band_eV": {"HSE06": 3.44, "PBE0": 3.82, "r2SCAN": 2.65, "r2SCAN_in_the_large_cell": 2.69}, "below_conduction_band_in_HSE06_eV": 2.27}, {"transition": "(+1/0)", "above_valence_band_eV": {"HSE06": 4.22, "PBE0": 4.6, "r2SCAN": 3.48, "r2SCAN_in_the_large_cell": 3.49}, "below_conduction_band_in_HSE06_eV": 1.49}, {"transition": "(0/-1)", "above_valence_band_eV": {"HSE06": 5.46, "PBE0": 5.85, "r2SCAN": 4.54, "r2SCAN_in_the_large_cell": 4.53}, "below_conduction_band_in_HSE06_eV": 0.25}], "levels_at_or_just_beyond_an_edge_in_HSE06": [{"transition": "(-1/-2)", "above_valence_band_eV": {"HSE06": 5.74, "PBE0": 6.13, "r2SCAN": 4.87, "r2SCAN_in_the_large_cell": 4.86}, "below_conduction_band_in_HSE06_eV": -0.03, "below_conduction_band_in_PBE0_eV": 0.34}]}}, "states": [{"method": "HSE06", "charge": 4, "stable_for_fermi_levels_eV": [0.0, 3.0], "net_spin_μB": 0, "structure": "A 4-fold site of O is empty. A 4-fold site of O is empty. The two empty sites are 3.44 Å apart.", "energy_eV": {"HSE06": 1128.303}, "of_which_Kumagai_Oba_correction_eV": 1.237, "nearest_atoms": ["Sc 0.34 0.46 1.41", "Sc -0.02 2.59 -1.44", "O 1.12 1.14 -0.31", "Sc 2.78 0.10 -1.12", "Sc -2.36 -0.06 -1.86", "Sc 2.85 -2.57 1.19", "Sc -2.33 2.69 1.25", "Sc 0.48 -2.60 -1.57", "O -0.87 1.19 -2.66", "O 1.72 -3.62 -0.21", "O 1.67 -1.09 -2.37", "O -0.83 3.64 0.16", "O 3.85 -1.44 -0.27", "O -0.93 1.57 2.38", "O -0.67 -1.14 1.94", "O -3.04 -0.88 -0.18"], "next_state_found": {"method": "HSE06", "higher_by_eV": {"HSE06": 0.09}, "net_spin_μB": 0, "structure": "A 4-fold site of O is empty. A 4-fold site of O is empty. The two empty sites are 3.23 Å apart."}}, {"method": "HSE06", "charge": 3, "stable_for_fermi_levels_eV": [3.0, 3.17], "net_spin_μB": 1, "structure": "A 4-fold site of O is empty. A 4-fold site of O is empty. The two empty sites are 3.44 Å apart. Its largest moments, in μB, are 0.24 on Sc, 0.19 on Sc, 0.17 on Sc and 0.13 on Sc.", "energy_eV": {"HSE06": 1131.308}, "of_which_Kumagai_Oba_correction_eV": 0.63, "nearest_atoms": ["Sc 0.42 0.36 1.34", "Sc 2.78 -2.49 1.16", "Sc 2.74 0.08 -1.06", "Sc 0.53 -2.53 -1.46", "Sc -2.34 -0.07 -1.86", "Sc -0.01 2.62 -1.43", "Sc -2.32 2.68 1.25", "O -0.85 1.20 -2.63", "O 1.20 1.35 -0.25", "O -0.90 1.54 2.32", "O -0.84 3.68 0.15", "O 1.70 -1.06 -2.43", "O 1.74 -3.70 -0.20", "O -3.05 -0.88 -0.18", "O 3.91 -1.45 -0.28", "O -0.76 -1.13 2.02"], "next_state_found": {"method": "HSE06", "higher_by_eV": {"HSE06": 0.15}, "net_spin_μB": 1, "structure": "A 4-fold site of O is empty. A 4-fold site of O is empty. The two empty sites are 2.84 Å apart. Its largest moments, in μB, are 0.42 on Sc."}}, {"method": "HSE06", "charge": 2, "stable_for_fermi_levels_eV": [3.17, 3.77], "net_spin_μB": 0, "structure": "A 4-fold site of O is empty. A 4-fold site of O is empty. The two empty sites are 2.84 Å apart.", "energy_eV": {"HSE06": 1134.473}, "of_which_Kumagai_Oba_correction_eV": 0.215, "nearest_atoms": ["Sc 0.00 0.00 -1.71", "Sc 0.10 -2.52 1.36", "Sc -0.10 2.52 1.36", "Sc -2.55 -0.26 1.39", "Sc 2.55 0.26 1.39", "Sc -2.19 -2.57 -1.22", "Sc 2.19 2.57 -1.22", "O 3.50 1.48 -0.07", "O -3.50 -1.48 -0.07", "O 1.40 1.17 -2.56", "O -1.40 -1.17 -2.56", "O 1.28 1.49 2.57", "O -1.28 -1.49 2.57", "O 1.37 3.65 0.34", "O -1.37 -3.65 0.34"], "next_state_found": {"method": "HSE06", "higher_by_eV": {"HSE06": 0.17}, "net_spin_μB": 0, "structure": "A 4-fold site of O is empty. A 4-fold site of O is empty. The two empty sites are 2.73 Å apart."}}, {"method": "HSE06", "charge": 1, "stable_for_fermi_levels_eV": [3.77, 4.41], "net_spin_μB": 1, "structure": "A 4-fold site of O is empty. A 4-fold site of O is empty. The two empty sites are 2.84 Å apart. Its largest moments, in μB, are 0.19 on Sc, 0.14 on Sc, 0.14 on Sc, 0.10 on Sc and 0.10 on Sc.", "energy_eV": {"HSE06": 1138.244}, "of_which_Kumagai_Oba_correction_eV": 0.009, "nearest_atoms": ["Sc 0.00 0.00 -1.62", "Sc 0.07 -2.48 1.33", "Sc -0.07 2.49 1.33", "Sc -2.51 -0.29 1.34", "Sc 2.51 0.29 1.34", "Sc -2.16 -2.52 -1.20", "Sc 2.16 2.52 -1.20", "O 1.39 1.17 -2.60", "O -1.39 -1.17 -2.60", "O 3.56 1.49 -0.08", "O -3.56 -1.49 -0.08", "O 1.28 1.50 2.60", "O -1.28 -1.50 2.60", "O 1.37 3.69 0.35", "O -1.37 -3.69 0.35"], "next_state_found": {"method": "HSE06", "higher_by_eV": {"HSE06": 0.16}, "net_spin_μB": 1, "structure": "A 4-fold site of O is empty. A 4-fold site of O is empty. The two empty sites are 2.73 Å apart. Its largest moments, in μB, are 0.15 on Sc, 0.15 on Sc, 0.14 on Sc, 0.14 on Sc and 0.13 on Sc."}}, {"method": "HSE06", "charge": 0, "stable_for_fermi_levels_eV": [4.41, 5.26], "net_spin_μB": 0, "structure": "A 4-fold site of O is empty. A 4-fold site of O is empty. The two empty sites are 2.84 Å apart.", "energy_eV": {"HSE06": 1142.654}, "of_which_Kumagai_Oba_correction_eV": 0, "nearest_atoms": ["Sc 0.00 0.00 -1.55", "Sc -0.04 2.45 1.29", "Sc 0.04 -2.45 1.30", "Sc 2.48 0.31 1.31", "Sc -2.48 -0.31 1.31", "Sc 2.13 2.49 -1.17", "Sc -2.13 -2.49 -1.17", "O 1.39 1.17 -2.62", "O -1.39 -1.17 -2.63", "O -1.29 -1.51 2.63", "O 1.29 1.51 2.63", "O -3.60 -1.51 -0.09", "O 3.60 1.51 -0.09", "O 1.37 3.72 0.35", "O -1.38 -3.72 0.35"], "next_state_found": {"method": "HSE06", "higher_by_eV": {"HSE06": 0.1}, "net_spin_μB": 0, "structure": "A 4-fold site of O is empty. A 4-fold site of O is empty. The two empty sites are 3.23 Å apart."}}, {"method": "HSE06", "charge": -1, "stable_for_fermi_levels_eV": [5.26, 5.71], "net_spin_μB": 1, "structure": "A 4-fold site of O is empty. A 4-fold site of O is empty. The two empty sites are 2.84 Å apart. Its largest moments, in μB, are 0.40 on Sc, 0.10 on Sc and 0.10 on Sc.", "energy_eV": {"HSE06": 1147.918}, "of_which_Kumagai_Oba_correction_eV": 0.186, "nearest_atoms": ["Sc 0.00 0.00 -1.46", "Sc 0.06 -2.42 1.26", "Sc -0.06 2.42 1.26", "Sc 2.45 0.29 1.28", "Sc -2.46 -0.29 1.28", "Sc 2.12 2.47 -1.17", "Sc -2.12 -2.47 -1.17", "O -1.38 -1.16 -2.62", "O 1.38 1.16 -2.62", "O -1.28 -1.50 2.62", "O 1.28 1.50 2.62", "O 1.37 3.71 0.35", "O -1.37 -3.71 0.35", "O 3.61 1.51 -0.09", "O -3.61 -1.51 -0.09"], "next_state_found": {"method": "HSE06", "higher_by_eV": {"HSE06": 0.19}, "net_spin_μB": 1, "structure": "A 4-fold site of O is empty. A 4-fold site of O is empty. The two empty sites are 3.23 Å apart. Its largest moments, in μB, are 0.19 on Sc, 0.17 on Sc and 0.14 on Sc."}}, {"method": "HSE06", "charge": -2, "stable_for_fermi_levels_eV": null, "net_spin_μB": 0, "structure": "A 4-fold site of O is empty. A 4-fold site of O is empty. The two empty sites are 2.84 Å apart.", "energy_eV": {"HSE06": 1153.629}, "of_which_Kumagai_Oba_correction_eV": 0.558}, {"method": "HSE06", "charge": -3, "stable_for_fermi_levels_eV": null, "net_spin_μB": 1, "structure": "A 4-fold site of O is empty. A 4-fold site of O is empty. The two empty sites are 2.84 Å apart. Its largest moments, in μB, are 0.14 on Sc.", "energy_eV": {"HSE06": 1159.617}, "of_which_Kumagai_Oba_correction_eV": 1.039}, {"method": "HSE06", "charge": -4, "stable_for_fermi_levels_eV": null, "net_spin_μB": 0, "structure": "A 4-fold site of O is empty. A 4-fold site of O is empty. The two empty sites are 2.84 Å apart.", "energy_eV": {"HSE06": 1165.828}, "of_which_Kumagai_Oba_correction_eV": 1.876}], "search": {"charges_tried": [-6, -5, -4, -3, -2, -1, 0, 1, 2, 3, 4], "r2SCAN_relaxations_in_the_small_cell": 562, "r2SCAN_relaxations_in_the_main_cell": 54, "HSE06_relaxations": 27}, "host_crystal": {"lattice": "relaxed in r²SCAN", "primitive_cell_Å": ["4.9176 4.9176 4.9176", "4.9176 -4.9176 -4.9176", "-4.9176 4.9176 -4.9176"], "atoms_Å": ["Sc 0.0000 0.0000 0.0000", "Sc 0.0000 4.9176 0.0000", "Sc 0.0000 0.0000 -4.9176", "Sc 4.9176 0.0000 0.0000", "Sc -2.1054 4.9176 -2.4588", "Sc 7.0231 0.0000 -2.4588", "Sc 2.1054 0.0000 -2.4588", "Sc 2.8122 4.9176 -2.4588", "Sc 2.4588 2.8122 0.0000", "Sc 2.4588 2.1054 -4.9176", "Sc 7.3764 2.1054 0.0000", "Sc -2.4588 2.8122 -4.9176", "Sc 0.0000 2.4588 -7.0231", "Sc 4.9176 2.4588 2.1054", "Sc 4.9176 2.4588 -2.8122", "Sc 0.0000 2.4588 -2.1054", "O 0.9392 1.3915 -3.6275", "O 3.9784 3.5261 -1.2901", "O -0.9392 3.5261 -3.6275", "O 5.8568 1.3915 -1.2901", "O 0.9392 8.4438 -1.2901", "O 3.9784 -3.5261 -3.6275", "O -0.9392 6.3091 -1.2901", "O 5.8568 -1.3915 -3.6275", "O 1.2901 5.8568 -3.5261", "O 3.6275 -0.9392 -1.3915", "O 1.2901 3.9784 -1.3915", "O 3.6275 0.9392 -3.5261", "O 3.6275 5.8568 3.5261", "O 1.2901 -0.9392 -8.4438", "O 3.6275 3.9784 1.3915", "O 1.2901 0.9392 -6.3091", "O 1.3915 6.2077 0.9392", "O 3.5261 -1.2901 -5.8568", "O 3.5261 6.2077 -0.9392", "O 1.3915 -1.2901 -3.9784", "O 3.5261 3.6275 -3.9784", "O 1.3915 1.2901 -0.9392", "O 1.3915 3.6275 -5.8568", "O 3.5261 1.2901 0.9392"], "static_permittivity_in_r2SCAN_xx_yy_zz": [15.6, 15.6, 15.6], "supercells": {"small": {"atoms": 80, "nearest_image_Å": 9.8}, "main": {"atoms": 160, "nearest_image_Å": 13.9, "matrix": [[1, 2, 1], [-2, -1, -1], [-1, 0, 1]], "k_point": [-0.02, -0.23, 0.5]}, "large": {"atoms": 320, "nearest_image_Å": 17}}}, "notes_on_the_results": {"notes_with_values_in_HSE06_unless_they_name_another_method": ["The perfect crystal may itself gain by joining two O atoms where the Fermi level is near the valence band, so values there may be those of a metastable host.", "In HSE06 the host traps a hole by itself, 0.19 eV from the band's edge, so a further one that a defect holds no more than 0.05 eV deeper isn't counted."]}, "run_times": ["search of many r²SCAN relaxations, four at a time, in the small cell, 14 runs (78 to 79 atoms): 858 to 1,761 s each on 16 vCPUs (AMD EPYC).", "r²SCAN relaxation, in the main cell, 63 runs: 52 to 779 s each on 8 vCPUs (AMD EPYC, Intel Xeon).", "HSE06 band edges, in the primitive cell (40 atoms): 11 s on 32 vCPUs (AMD EPYC).", "r²SCAN band edges, in the primitive cell, 2 runs (40 atoms): 11 to 17 s each on 32 vCPUs (AMD EPYC).", "HSE06 relaxation, in the main cell, 28 runs: 6 to 42 s each on one H100.", "r²SCAN relaxation, in the large cell, 8 runs: 5 to 10 s each on one H100.", "PBE0 relaxation, in the main cell, 8 runs: 5 to 13 s each on one H100.", "PBE0 band edges, in the primitive cell (40 atoms): 13 s on 32 vCPUs (AMD EPYC).", "HSE06 band edges, in the primitive cell (40 atoms): 15 s on 16 vCPUs (Intel Xeon).", "PBE0 band edges, in the primitive cell (40 atoms): 22 s on 16 vCPUs (Intel Xeon)."]}